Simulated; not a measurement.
{"material": "amorphous SiO₂/largely crystalline HfO₂ with an oxide layer of 50% Ba and 50% Y, at 3.6×10¹⁴ cations/cm²", "family": "thinner and thicker dipole layers between amorphous silica and largely crystalline hafnia", "design": {"dopant": "Y", "codopant": "Ba", "share": 50, "cations": 4}, "added_cations_1e14_per_cm2": {"Ba": 1.81, "Y": 1.81}, "method": "Learned potentials made this structure. NEP89 quenched the two films, and PET-MAD relaxed them, and then, with every mass set to 25 u, melted the middle of the stack at 5000 K, held it at 3200 K for 4.5 ps, cooled it to 1400 K in 9 ps and then to 100 K, and relaxed it. r²SCAN at 500 eV (PAW, Γ point, dipole correction) then relaxed it for up to 12 steps, towards 0.12 eV/Å. Atoms tagged 0 stayed where the potentials put them, and those tagged 2 moved as one body. The undoped stacks' and crystalline oxides' values were calculated beforehand in the DFT code, with the same PAW files. A threshold shift is the vacuum step of a blank, which is the same stack with a layer of HfO₂, less this stack's. The blank's layer has as many cations as this one. What HSE06 adds to the blank is taken from a blank with eight. No cell was tested for whether bonds still join the silica to the hafnia.", "check_against_measurements": "At this dose the method failed its check. With La, Al and Y, mean shifts from the blank were 0.165 V off, where predicting no shift gives 0.166, though the three came out in the measured order. From the stack with no layer, which wasn't the check's zero, they were 0.05 V off. The measured values were interpolated or scaled from other doses, and the other elements and quantities are unchecked at this one. No measured shift was compared for Ba. Measured with Y alone, in other stacks: −0.14 V for 0.1 nm of its oxide, and −0.22 V for 0.7 nm (Zheng et al., IEEE Transactions on Electron Devices, 2022).", "limits": "There is no silicon channel, gate metal or fixed charge, and the layer was put at the interface by hand. The potentials have no explicit long-range electrostatics. PET-MAD's energies favour large dipoles more than r²SCAN's do, so it probably exaggerates differences between layers. The slab's free faces can set its gap. The melt's height is fixed by an assumed volume for each oxide, which the added thickness mostly repeats.", "note": "This is one small glass. Its step scatters from glass to glass by 0.6 to 1.2 V, depending on the layer, so only the mean of many is a prediction. A state's shares are as the DFT code divides it among the atoms, and another division would give other shares.", "zero_of_the_shifts": "The blank only adds HfO₂ to HfO₂, which should shift nothing, yet its vacuum step lies 0.21 ± 0.05 V from that of the stack with no layer, for an unknown cause. So the zero of these shifts is unsure by about that much, and those from the blank were mostly more negative than the measured ones.", "threshold_shift_of_all_cells_V": {"mean": -0.535, "standard_error": 0.074, "cells": 128, "mean_from_the_stack_with_no_layer": -0.322}, "r2SCAN": {"vacuum_step_hafnia_less_silica_eV": -1.026, "slab_gap_eV": 4.227, "highest_filled_state_shares": {"O": 0.96, "Si": 0.0, "Hf": 0.04, "Y": 0.0, "Ba": 0.0}, "lowest_empty_state_shares": {"O": 0.4, "Si": 0.0, "Hf": 0.6, "Y": 0.0, "Ba": 0.0}, "threshold_shift_V": -0.196, "largest_force_left_eV_per_angstrom": 0.045, "dopants": {"Ba": {"effective_coordination_number": 6.95, "oxygen_bond_angstrom": 2.785, "share_of_its_oxygens_on_Si": 0.31, "share_of_its_oxygens_on_Hf": 0.77}, "Y": {"effective_coordination_number": 4.03, "oxygen_bond_angstrom": 2.171, "share_of_its_oxygens_on_Si": 0.38, "share_of_its_oxygens_on_Hf": 0.62}}, "Si_O_Si_bridges": 45, "oxygens_on_one_Si": 6, "O_O_bonds": 0}, "structure_from_the_learned_potentials": {"cell_angstrom": [10.5, 10.5, 28.0], "elements": "O O Si O Si O Si O O O O Si O Si O O Si O O O O O O Si O O O O Si O O O Si Si Si O O Si O O Si O Si O O Si Si O O Si O Si Si O Si Si O O O O O O O O O O O Si O O Si Si Hf O O Hf O Hf Hf O O O O O O Hf O Hf O O O O O Hf Hf O Hf Hf O O Hf Hf O O Hf Hf Hf O O Hf O Hf O O O O O O Hf Hf O O O Hf O Hf O O O O O O O O O O O O Hf O O O Hf Hf O O O Y O Ba O Y Ba", "tags": "111000110001001010101111110011110111101001001100010100001011100110110101222222112212222211212222122111211211212111222212121211211121111121121121111111111", "positions_angstrom": [[7.202, 2.891, 10.438], [3.231, 5.413, 10.17], [1.036, 7.817, 11.423], [10.055, 2.446, 9.084], [4.059, 4.326, 6.134], [10.076, 6.903, 7.926], [3.088, 5.993, 11.685], [8.506, 2.065, 12.56], [9.13, 8.247, 6.047], [6.52, 6.773, 7.889], [8.006, 0.011, 5.979], [4.357, 8.692, 10.747], [5.602, 4.932, 6.068], [1.937, 6.441, 5.826], [1.22, 7.533, 9.847], [5.473, 0.71, 6.717], [6.753, 5.434, 12.098], [7.048, 4.171, 8.121], [8.274, 6.025, 11.922], [9.766, 10.467, 7.832], [9.106, 0.538, 10.435], [5.58, 8.036, 9.959], [3.503, 9.474, 9.577], [3.04, 0.523, 9.466], [4.811, 3.428, 9.447], [9.975, 7.97, 11.785], [3.003, 5.303, 5.288], [2.064, 6.485, 7.451], [6.885, 7.717, 13.862], [6.079, 6.382, 13.237], [2.028, 3.326, 9.522], [3.69, 5.067, 12.826], [3.913, 1.186, 6.561], [8.468, 7.615, 11.479], [6.323, 3.946, 9.574], [4.844, 9.759, 11.854], [1.537, 6.402, 12.104], [9.46, 9.825, 6.342], [6.207, 5.259, 10.585], [7.665, 1.368, 8.174], [1.809, 9.397, 6.084], [8.095, 7.808, 9.916], [6.841, 5.403, 7.066], [6.835, 9.361, 8.093], [7.538, 8.432, 12.541], [0.915, 2.272, 9.956], [6.793, 7.977, 8.948], [0.389, 10.054, 5.558], [3.007, 0.001, 5.851], [4.487, 0.836, 12.069], [3.948, 2.685, 5.842], [3.378, 4.163, 9.179], [1.074, 7.456, 8.287], [0.328, 6.162, 5.521], [9.141, 1.09, 8.848], [9.542, 6.713, 6.399], [0.6, 2.259, 14.9], [3.537, 4.511, 7.615], [3.869, 1.307, 10.63], [5.902, 1.577, 12.352], [0.369, 2.296, 11.498], [3.166, 1.264, 8.006], [1.465, 8.93, 7.646], [1.74, 4.92, 15.398], [3.788, 7.444, 11.564], [2.218, 7.992, 5.322], [10.143, 0.257, 13.065], [7.076, 2.567, 12.018], [8.254, 5.712, 6.286], [1.467, 0.758, 9.768], [6.946, 0.243, 7.223], [9.699, 1.184, 11.832], [9.766, 8.811, 22.274], [2.762, 2.314, 20.706], [8.011, 4.718, 22.701], [8.015, 0.904, 21.186], [9.761, 2.316, 20.703], [4.513, 0.904, 21.189], [9.816, 4.847, 18.484], [3.046, 8.281, 14.673], [2.763, 7.561, 20.689], [1.014, 9.956, 22.706], [7.968, 0.199, 19.069], [8.017, 9.96, 22.707], [9.765, 5.034, 20.887], [6.265, 8.812, 22.278], [6.263, 10.288, 20.897], [1.016, 6.149, 21.169], [1.764, 9.13, 11.9], [6.886, 3.983, 12.829], [4.511, 9.959, 22.712], [1.512, 8.71, 18.147], [9.769, 7.562, 20.687], [2.765, 3.567, 22.287], [6.264, 3.57, 22.282], [8.012, 2.274, 22.658], [2.852, 7.067, 18.595], [9.763, 3.568, 22.285], [9.766, 10.288, 20.891], [4.108, 8.758, 18.502], [9.835, 0.804, 15.065], [4.55, 1.795, 16.908], [4.516, 2.272, 22.663], [3.691, 10.365, 16.463], [6.252, 4.801, 18.542], [1.014, 0.903, 21.185], [7.878, 1.844, 17.483], [0.355, 3.467, 17.625], [1.014, 7.513, 22.645], [9.902, 9.798, 18.62], [1.015, 4.712, 22.703], [4.408, 8.532, 16.069], [2.675, 1.846, 17.59], [9.247, 8.316, 17.54], [6.264, 5.035, 20.881], [8.017, 7.519, 22.64], [6.26, 2.314, 20.702], [2.766, 5.032, 20.889], [2.701, 10.388, 18.405], [8.015, 6.152, 21.167], [1.068, 6.021, 18.97], [4.516, 4.716, 22.703], [0.626, 9.897, 15.372], [2.764, 8.81, 22.277], [0.943, 0.524, 19.133], [7.824, 7.015, 16.937], [1.01, 2.269, 22.659], [6.328, 5.6, 16.763], [5.817, 8.573, 14.662], [3.83, 3.219, 15.703], [6.266, 7.565, 20.688], [8.053, 7.179, 14.877], [4.561, 0.69, 19.024], [6.349, 8.372, 17.335], [8.17, 3.56, 18.483], [5.788, 3.01, 17.833], [4.518, 7.518, 22.64], [4.525, 5.884, 19.076], [6.054, 9.793, 18.675], [2.764, 10.286, 20.893], [9.538, 0.624, 17.154], [6.293, 0.582, 17.089], [4.515, 6.151, 21.168], [1.715, 3.14, 16.267], [8.283, 2.186, 15.582], [9.398, 5.646, 16.724], [3.469, 6.787, 16.705], [3.83, 5.27, 14.93], [3.523, 1.058, 13.303], [0.74, 7.421, 15.824], [7.933, 6.06, 18.958], [2.121, 10.027, 13.759], [9.26, 4.368, 14.412]]}, "structure_after_r2SCAN": {"cell_angstrom": [10.5, 10.5, 28.0], "elements": "O O Si O Si O Si O O O O Si O Si O O Si O O O O O O Si O O O O Si O O O Si Si Si O O Si O O Si O Si O O Si Si O O Si O Si Si O Si Si O O O O O O O O O O O Si O O Si Si Hf O O Hf O Hf Hf O O O O O O Hf O Hf O O O O O Hf Hf O Hf Hf O O Hf Hf O O Hf Hf Hf O O Hf O Hf O O O O O O Hf Hf O O O Hf O Hf O O O O O O O O O O O O Hf O O O Hf Hf O O O Y O Ba O Y Ba", "tags": "111000110001001010101111110011110111101001001100010100001011100110110101222222112212222211212222122111211211212111222212121211211121111121121121111111111", "positions_angstrom": [[7.174, 2.877, 10.422], [3.212, 5.435, 10.123], [1.033, 7.821, 11.417], [10.055, 2.446, 9.084], [4.059, 4.326, 6.134], [10.076, 6.903, 7.926], [3.083, 5.992, 11.647], [8.505, 2.094, 12.52], [9.13, 8.247, 6.047], [6.52, 6.773, 7.889], [8.006, 0.011, 5.979], [4.356, 8.695, 10.739], [5.602, 4.932, 6.068], [1.937, 6.441, 5.826], [1.218, 7.541, 9.842], [5.473, 0.71, 6.717], [6.718, 5.434, 12.054], [7.048, 4.171, 8.121], [8.244, 6.012, 11.882], [9.766, 10.467, 7.832], [9.086, 0.528, 10.417], [5.601, 8.044, 9.978], [3.513, 9.474, 9.56], [3.043, 0.522, 9.466], [4.794, 3.411, 9.437], [9.968, 7.928, 11.788], [3.003, 5.303, 5.288], [2.064, 6.485, 7.451], [6.834, 7.736, 13.765], [6.03, 6.399, 13.16], [2.026, 3.321, 9.52], [3.7, 5.029, 12.742], [3.913, 1.186, 6.561], [8.465, 7.597, 11.438], [6.305, 3.936, 9.558], [4.826, 9.761, 11.85], [1.538, 6.397, 12.078], [9.46, 9.825, 6.342], [6.183, 5.259, 10.541], [7.665, 1.368, 8.174], [1.809, 9.397, 6.084], [8.122, 7.798, 9.871], [6.841, 5.403, 7.066], [6.835, 9.361, 8.093], [7.506, 8.439, 12.449], [0.917, 2.261, 9.951], [6.793, 7.977, 8.948], [0.389, 10.054, 5.558], [3.007, 0.001, 5.851], [4.479, 0.835, 12.07], [3.948, 2.685, 5.842], [3.37, 4.16, 9.175], [1.074, 7.456, 8.287], [0.328, 6.162, 5.521], [9.141, 1.09, 8.848], [9.542, 6.713, 6.399], [0.549, 2.236, 14.802], [3.537, 4.511, 7.615], [3.865, 1.307, 10.63], [5.908, 1.553, 12.358], [0.371, 2.269, 11.492], [3.166, 1.264, 8.006], [1.465, 8.93, 7.646], [1.705, 4.898, 15.282], [3.774, 7.446, 11.536], [2.218, 7.992, 5.322], [10.077, 0.21, 13.012], [7.054, 2.569, 12.003], [8.254, 5.712, 6.286], [1.468, 0.749, 9.756], [6.946, 0.243, 7.223], [9.676, 1.177, 11.805], [9.68, 8.765, 22.1], [2.677, 2.268, 20.532], [7.926, 4.672, 22.527], [7.929, 0.857, 21.012], [9.675, 2.27, 20.529], [4.428, 0.857, 21.015], [9.758, 4.807, 18.342], [2.97, 8.298, 14.543], [2.677, 7.515, 20.515], [0.928, 9.909, 22.532], [7.863, 0.196, 18.918], [7.932, 9.914, 22.533], [9.679, 4.988, 20.712], [6.179, 8.766, 22.104], [6.177, 10.242, 20.723], [0.93, 6.103, 20.995], [1.738, 9.146, 11.89], [6.845, 3.989, 12.795], [4.425, 9.913, 22.538], [1.456, 8.655, 17.972], [9.684, 7.516, 20.512], [2.679, 3.521, 22.113], [6.178, 3.524, 22.108], [7.926, 2.228, 22.484], [2.789, 7.024, 18.426], [9.677, 3.522, 22.111], [9.68, 10.242, 20.716], [4.034, 8.726, 18.343], [9.745, 0.809, 14.988], [4.478, 1.718, 16.765], [4.43, 2.226, 22.488], [3.576, 10.337, 16.293], [6.195, 4.731, 18.392], [0.929, 0.856, 21.011], [7.736, 1.85, 17.332], [0.307, 3.436, 17.5], [0.928, 7.467, 22.471], [9.785, 9.8, 18.464], [0.929, 4.666, 22.528], [4.336, 8.522, 15.923], [2.607, 1.808, 17.458], [9.143, 8.294, 17.419], [6.178, 4.989, 20.707], [7.931, 7.473, 22.466], [6.174, 2.268, 20.528], [2.68, 4.986, 20.714], [2.607, 10.343, 18.245], [7.929, 6.106, 20.993], [0.997, 5.984, 18.805], [4.43, 4.67, 22.529], [0.558, 9.927, 15.352], [2.678, 8.764, 22.103], [0.85, 0.483, 18.956], [7.745, 6.973, 16.819], [0.924, 2.223, 22.485], [6.256, 5.534, 16.618], [5.767, 8.613, 14.54], [3.784, 3.198, 15.617], [6.18, 7.519, 20.514], [7.998, 7.2, 14.774], [4.49, 0.654, 18.844], [6.255, 8.298, 17.2], [8.107, 3.533, 18.374], [5.798, 2.928, 17.619], [4.432, 7.472, 22.466], [4.446, 5.811, 18.905], [5.98, 9.744, 18.514], [2.678, 10.24, 20.719], [9.395, 0.618, 17.021], [6.206, 0.486, 16.898], [4.429, 6.105, 20.994], [1.675, 3.122, 16.154], [8.221, 2.237, 15.464], [9.337, 5.617, 16.589], [3.427, 6.761, 16.543], [3.82, 5.223, 14.856], [3.517, 1.079, 13.3], [0.659, 7.409, 15.687], [7.839, 6.023, 18.799], [2.055, 10.09, 13.746], [9.309, 4.374, 14.285]]}, "run_times": ["melt and quench of 2 cells with the learned potential PET-MAD, 64 runs (153 atoms): 1,870 to 5,090 s each on 4 vCPUs (AMD EPYC, Intel Xeon).", "r²SCAN relaxation, 128 runs (153 atoms): 103 to 1,250 s each on 16 vCPUs (AMD EPYC, Intel Xeon).", "HSE06 single point, 4 runs (153 atoms): 381 to 768 s each on 16 vCPUs (AMD EPYC, Intel Xeon)."]}